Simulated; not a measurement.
{"formula": "SrSn3Se4", "space_group": "Cmmm", "property": "plasma frequency and Fermi velocity", "method": {"name": "r²SCAN+rVV10", "program": "The DFT code and BoltzTraP2 26.3.1", "known_error": "In our tests on 28 metals, its plasma frequencies missed the measured ones by 13% in the median and were mostly too high, most of all in the magnets Fe and FeSn, at 1.7 and 2.6 times the measured."}, "notes": ["The remaining notes are on the crystal's structure and ground state.", "The ground state's two gaps alone don't show whether spin–orbit coupling has inverted the bands."], "caution": "Some of these results are doubtful; see the notes after them.", "values": {"plasma_frequency_eV": null, "rms_fermi_velocity_1e5_m_per_s": null, "resistivity_times_mean_free_path_1e-16_ohm_m2": null}, "structure": {"cell": {"a": 8.596, "b": 12.148, "c": 4.289}, "sites": [["Sr", "2a", 0, 0, 0], ["Sn", "2b", 0.5, 0, 0], ["Sn", "4f", 0.25, 0.25, 0.5], ["Se", "4h", 0.2542, 0, 0.5], ["Se", "4i", 0, 0.2523, 0]], "relaxed_in": "r²SCAN+rVV10", "starting_structure": "a calculated one from the Alexandria database"}, "ground_state": {"method": "r²SCAN+rVV10", "program": "dft", "energy_above_hull_meV_per_atom": 63, "magnetic_order": "none"}, "notes_on_the_results": {"notes": ["BoltzTraP2 interpolated the bands from 16000 irreducible k-points. The sums over the Fermi surface are at 300 K, without spin–orbit coupling. The plasma frequency is Drude's, unscreened. All electrons are taken to have one mean free path λ, which isn't calculated. Correlations that make electrons heavier are left out. The figures below failed a check, so they are only a guide, and aren't given as values.", "The plasma frequency is 0.27 eV along c, 0.26 along a and 0.18 along b, with a root mean square of 0.24. The root-mean-square velocity is 5.34 × 10⁵ m/s. On their own k-mesh, these sums have 0.002 states per eV and atom at the Fermi level.", "The resistivity times λ is 4000 × 10⁻¹⁶ Ω m² along c, 4000 along a and 8800 along b, with a harmonic mean of 4900. A product of over 999 isn't given as a value, since it is only rough, and the k-mesh's noise can make it far too low.", "With under 0.02 states per eV and atom at the Fermi level the sums are unsure, since the k-meshes may miss or misjudge such small pockets of carriers.", "These figures aren't quite converged: between the two densest k-meshes that were used, the lowest, the middle and the highest plasma frequency differ by 0.01, 0.01 and 0.01 eV, and their root mean square by 4%.", "A plasma frequency under 0.2 eV may be mostly the k-mesh's noise.", "The remaining notes are on the crystal's structure and ground state.", "Another structure of this formula, one from OQMD in space group Pm, lies 32 meV per atom below the crystal.", "The ground state's bands, in r²SCAN+rVV10, touch or overlap only slightly, and that functional can close a real gap."]}, "run_times": {"this_property": ["r²SCAN+rVV10 single point with band energies, 22 runs (8 atoms, 224 k-points): from 9 s (bands at 64 k-points) to 63 s (bands at 2,485 k-points) on 16 vCPUs, summing to 12 min.", "BoltzTraP2, band interpolation and Boltzmann transport, 5 runs (8 atoms, 3 bands): from 2 s (64 irreducible k-points) to 32 s (2,662 irreducible k-points) on 4 vCPUs (Intel Xeon), summing to 45 s.", "BoltzTraP2, band interpolation and Boltzmann transport, 2 runs (8 atoms, 3 bands): 7.7 min (7,456 irreducible k-points) and 16 min (16,000 irreducible k-points) on 32 vCPUs.", "Together these used 16 vCPU-hours."]}}